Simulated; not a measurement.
{"formula": "Na2PdPtO4", "space_group": "P2/m", "property": "orbital make-up of the electronic states", "method": {"name": "r²SCAN, with Löwdin's projections of the states", "program": "our DFT code", "known_error": "In our tests on 61 crystals, our DFT code and VASP agreed within 0.05 eV on a centre and 1 point on a share nine times in ten, but another choice of orbitals often changes a share by 10 to 60% of itself, and typically moves a centre by 0.1 eV, or by 0.3 for an early metal's d and 0.7 for a metal's p."}, "notes": ["Our DFT code projects the states on free atoms' orbitals, made orthogonal by Löwdin's method, and our own script averages over energy, so counts and shares are approximate.", "A shell's centre is the mean energy of the middle 80% of its filled states, over all its element's atoms, and its marks are the means around their 10% and 90% points. Its count includes its share of the bonds, so a formally empty shell has one too.", "What a shell has below the lowest energy that is counted, as in the 2s bands of N, O and F, is left out, so its count can be short.", "Energies are from the valence-band top, and states are counted down to −12 eV. A shell may have gaps between its marks, so its centre is a mean and needn't be a level. Weight in a distant band can pull a mark far out, and the centre too.", "The shares of the highest filled and the lowest empty state are means over any states that are degenerate with them. Those within 0.3 eV can differ, since a flatter band nearby can outweigh that state.", "The rest of the states lies in shells that aren't named, such as most elements' outer s, or in no orbital, as between the atoms. Most metals' empty p shells aren't projected on, so their neighbours' counts and shares take in part of that weight.", "These states are calculated without spin–orbit coupling, which would split Pt 5d.", "The remaining notes are on the crystal's structure and ground state.", "In our tests on compounds of Rh, Ir, Pd, Pt or Au with oxygen or a halogen, the gap in r²SCAN was typically 30 to 50% narrower than HSE06's, which may itself be too wide."], "values": {"filled_shells": {"Pd 4d": {"electrons_per_atom": 8.6, "centre_eV": -2.2, "lower_mark_eV": -5.7, "upper_mark_eV": -0.7}, "Pt 5d": {"electrons_per_atom": 7.7, "centre_eV": -3.88, "lower_mark_eV": -6.8, "upper_mark_eV": -0.7}, "O 2p": {"electrons_per_atom": 5.0, "centre_eV": -3.86, "lower_mark_eV": -6.6, "upper_mark_eV": -0.9}}, "shares_within_0.3_eV_of_the_valence_band_top_percent": {"O 2p": 52, "Pt 5d": 33, "Pd 4d": 11, "the rest": 4}, "shares_within_0.3_eV_of_the_conduction_band_bottom_percent": {"Pd 4d": 45, "O 2p": 31, "Pt 5d": 12, "the rest": 12}, "shares_of_the_highest_filled_state_percent": {"O 2p": 50, "Pt 5d": 35, "Pd 4d": 11, "the rest": 5}, "shares_of_the_lowest_empty_state_percent": {"Pd 4d": 47, "O 2p": 27, "Pt 5d": 11, "the rest": 15}}, "structure": {"cell": {"a": 5.859, "b": 3.043, "c": 5.995, "beta": 116.22}, "sites": [["Na", "1a", 0, 0, 0], ["Na", "1h", 0.5, 0.5, 0.5], ["Pd", "1c", 0, 0, 0.5], ["Pt", "1e", 0.5, 0.5, 0], ["O", "2m", 0.431, 0, 0.1861], ["O", "2n", 0.1237, 0.5, 0.754]], "relaxed_in": "r²SCAN", "starting_structure": "a calculated one from the Alexandria database"}, "ground_state": {"method": "r²SCAN", "program": "our DFT code", "energy_above_hull_meV_per_atom": 32, "magnetic_order": "none"}, "run_times": {"this_property": ["Our DFT code, r²SCAN single point with density of states (8 atoms, 200 k-points, 2,178-point k-mesh for the density of states): 14 s on 16 vCPUs (Intel Xeon)."]}}